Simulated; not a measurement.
{"formula": "Pu7PBr12", "space_group": "R-3", "property": "relaxed structure and formation energy", "method": {"name": "r²SCAN+U (U = 1 eV on Pu)", "program": "dft", "known_error": "On 18 oxides and halides of Np and Pu in our tests, each left out of the fit of its elements' energies, it missed measured formation enthalpies by 0.04 eV per atom on average, but, partly against estimated enthalpies, it put some halides 0.05 to 0.27 too low."}, "notes": ["A learned potential took the relaxation's first steps, and DFT finished it. No distortion of lower symmetry was looked for, except any that an order of spins or orbitals brings, so the crystal may be unstable against one.", "The values with spin–orbit coupling rest on a further run, with no atom moved and the spins started along c. All the others leave it out.", "The hull is built from a list of measured and predicted phases of these elements, in the same method. Most of those were relaxed by a learned potential and then loosely by DFT, which in a few left the potential's cell as it was.", "The energies of the metals with a U, and of O₂, F₂ and Cl₂, each have a shift that is fitted to measured formation enthalpies.", "The density takes Pu's mass number as 244.", "The states at the Fermi level are averaged over about 0.1 eV.", "A label such as Pu1 counts that element's sites, in the structure's order.", "Our list of phases has no other structure of this formula, so none was compared.", "The moments on plutonium are the spins alone, without the orbital moment, which opposes the spin and is usually as large or larger. The real moments on plutonium, and their order, may be quite different, and in many such metals they vanish. With five 5f electrons plutonium's real moment is about 1 μB at most, and with six it is zero, so a larger spin here doesn't mean a larger real moment.", "Plutonium has no stable isotope, so this crystal is radioactive.", "The formation energy isn't corrected for spin–orbit coupling.", "r²SCAN+U can choose the wrong magnetic order, or give one to a crystal that really has none."], "caution": "Some of these results are doubtful; see the notes after them.", "structure": {"cell": {"a": 15.052, "c": 10.664}, "sites": [["Pu", "3a", 0, 0, 0], ["Pu", "18f", 0.0469, 0.1733, 0.3477], ["P", "3b", 0, 0, 0.5], ["Br", "18f", 0.0207, 0.5873, 0.1621], ["Br", "18f", 0.0477, 0.1768, 0.8282]], "relaxed_in": "r²SCAN+U (U = 1 eV on Pu)", "before_relaxation": {"source": "a calculated one from the Alexandria database", "space_group": "R-3", "cell": {"a": 15.074, "c": 10.346}, "sites": [["Pu", "3a", 0, 0, 0], ["Pu", "18f", 0.0472, 0.1726, 0.3442], ["P", "3b", 0, 0, 0.5], ["Br", "18f", 0.0224, 0.5866, 0.162], ["Br", "18f", 0.0489, 0.177, 0.8319]]}}, "values": {"formation_energy_eV_per_atom": -1.845, "energy_above_hull_meV_per_atom": 0, "band_gap_eV": 0.0, "states_at_fermi_level_per_eV_per_atom": 0.8, "unenhanced_sommerfeld_coefficient_mJ_per_K2_per_mol_of_atoms": 1.88, "density_g_per_cm3": 6.42, "volume_Å3_per_atom": 34.87, "magnetic_order": "ferromagnetic", "kind_of_order_is_decided_in_this_method": true, "net_moment_μB_per_formula_unit": 41.0, "band_gap_with_spin_orbit_eV": 0.0, "states_at_fermi_level_with_spin_orbit_per_eV_per_atom": 0.76, "dimensions_of_bonding": 3, "is_polar": false, "nearest_neighbours_Å": {"Pu–P": 2.85, "Pu–Br": 2.98}, "neighbours": {"Pu1": "6 Br at 3.01 Å [PuBr₆ octahedron, angles 87 to 93°]", "Pu2": "1 P at 2.85 Å and 5 Br at 2.98 to 3.07 Å [PuPBr₅ octahedron, angles 84 to 93°]", "P": "6 Pu at 2.85 Å", "Br1": "3 Pu (1 at 2.98, 1 at 2.99 and 1 at 3.07 Å)", "Br2": "3 Pu (2 at 3.01 and 1 at 3.02 Å)"}, "lowest_mixture_of_other_formulas": [{"formula": "Pu3Br7", "space_group": "P6_3mc", "share_of_atoms": 0.5, "formation_energy_eV_per_atom": -1.959, "structure_is_from": "Alexandria"}, {"formula": "Pu3PBr3", "space_group": "I4_132", "share_of_atoms": 0.35, "formation_energy_eV_per_atom": -1.672, "structure_is_by_analogy": true}, {"formula": "PuBr2", "space_group": "P-3m1", "share_of_atoms": 0.15, "formation_energy_eV_per_atom": -1.874, "structure_is_from": "Alexandria"}], "energy_above_that_mixture_meV_per_atom": 0}, "notes_on_the_results": {"notes": ["Through its 6 Br, Pu1 shares edges with 6 Pu. Through its 1 P and 5 Br, Pu2 shares edges with 6 Pu, and corners with 3 Pu (Pu–P/Br–Pu 176 to 180°).", "The formation energy is relative to Pu's fitted energy, black P (measured enthalpies usually start from red P or else from white P, which lies higher) and solid Br₂.", "An order of the f orbitals strains the crystal by up to 0.2% and shifts atoms by up to 0.01 Å, which is averaged out in the structure that is given.", "Occupations of the f shells' natural orbitals, out of 1 for each spin, with U = 1 eV on Pu: Pu1, majority 1.00, 0.99 × 4, 0.81, 0.03 and minority 0.02 × 2, 0.01 × 4, 0.00; Pu2, majority 0.99 × 4, 0.98, 0.57, 0.05 and minority 0.02 × 3, 0.01 × 3, 0.00. These 5f orbitals are found without spin–orbit coupling, which would mix them, so the real states are combinations of them.", "The electrons with a U may settle in several states, and this is the lowest that a search found in this cell. The orbitals with a U have less symmetry than the starting structure, and the atoms were free to follow.", "The crystal comes out as a metal with its U, which suits insulators: a U favours moments, and an order of charges or orbitals that would open a gap can be missed."]}, "run_times": {"relaxation_and_ground_state": ["The learned potential PET-OMat, first guess at the structure, which DFT may not use (20 atoms): 10 s on 4 vCPUs (AMD EPYC).", "r²SCAN+U single point, with its SCF unconverged, 10 runs (spin-polarised): from 74 s (20 atoms, 3×3×3 k-mesh) to 22 min (40 atoms, 24 k-points, light settings) on 16 vCPUs, summing to 2.1 h.", "r²SCAN+U single point, 34 runs (spin-polarised): from 87 s (20 atoms, 48 k-points, light settings) to 1.7 h (40 atoms, 24 k-points, light settings) on 16 vCPUs, summing to 14 h.", "r²SCAN+U single point, 9 runs (spin-polarised, light settings): from 16 min to 49 min (both of those: 40 atoms, 24 k-points) on 32 vCPUs, summing to 4.5 h.", "r²SCAN+U single point, 2 runs (20 atoms, 8 k-points, spin-polarised, light settings): 2.4 to 3.1 min each on 4 vCPUs (Intel Xeon).", "r²SCAN+U search for the lowest filling of the orbitals, 3 runs (20 atoms, spin-polarised, light settings): from 5.5 min (8 k-points) to 27 min (4 k-points) on 4 vCPUs (Intel Xeon), summing to 58 min.", "r²SCAN+U relaxation, 4 runs (20 atoms, spin-polarised): from 12 min (4×4×4 k-mesh, 4 steps) to 52 min (180 k-points, 2 steps) on 16 vCPUs, summing to 1.7 h.", "r²SCAN+U relaxation (20 atoms, 180 k-points, spin-polarised, 4 steps): 1.7 h on 32 vCPUs (Intel Xeon).", "r²SCAN+U relaxation, with its SCF unconverged (20 atoms, 180 k-points, spin-polarised): 27 min on 16 vCPUs (Intel Xeon).", "r²SCAN+U single point with band energies, 3 runs (20 atoms, 180 k-points, spin-polarised): from 8.9 min (bands at 17 k-points) to 32 min (bands at 83 k-points) on 16 vCPUs, summing to 62 min.", "r²SCAN+U single point with density of states (20 atoms, 3×3×3 k-mesh, 6×6×6 k-mesh for the density of states, spin-polarised): 3.7 min on 16 vCPUs (AMD EPYC).", "r²SCAN+U+SOC single point with density of states (20 atoms, 3×3×3 k-mesh, 6×6×6 k-mesh for the density of states): 60 min on 16 vCPUs (Intel Xeon).", "Together these used 529 vCPU-hours."]}}